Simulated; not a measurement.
{"formula": "C10H11Cl4GaN2", "space_group": "Cmc2_1", "property": "band gap", "method": {"name": "HSE06, without phonons or spin–orbit coupling, but for the values that name the coupling", "program": "dft", "known_error": "In our tests on crystals of molecules or rare-gas atoms, HSE06's gap was 2 to 4.6 eV narrower than our G₀W₀'s and 3.8 narrower than one measured band gap, though 0.3 above one edge of absorption."}, "notes": ["Coordinates of k are in the reciprocal axes of the conventional cell."], "values": {"band_gap_eV": 4.63, "gap_type": "indirect", "valence_top_at": "zone-boundary point k = (0, 1, 0)", "conduction_bottom_at": "Γ", "least_direct_gap_eV": 4.69, "least_direct_gap_at": "zone-boundary point k = (0, 1, 0)", "band_gap_with_spin_orbit_eV": 4.63}, "structure": {"cell": {"a": 8.959, "b": 11.793, "c": 13.327}, "sites": [["N", "4a", 0, 0.1468, 0], ["N", "4a", 0, 0.1491, 0.2023], ["H", "4a", 0, 0.122, 0.7114], ["H", "4a", 0, 0.1396, 0.488], ["H", "4a", 0, 0.1511, 0.1205], ["H", "8b", 0.2306, 0.1482, 0.205], ["H", "8b", 0.2301, 0.1468, 0.993], ["H", "8b", 0.2401, 0.1409, 0.3929], ["H", "8b", 0.24, 0.1284, 0.8073], ["Ga", "4a", 0, 0.4816, 0.0496], ["C", "4a", 0, 0.1296, 0.7924], ["C", "4a", 0, 0.1428, 0.4068], ["C", "8b", 0.1283, 0.1425, 0.9489], ["C", "8b", 0.1309, 0.1474, 0.2509], ["C", "8b", 0.134, 0.1441, 0.3544], ["C", "8b", 0.1334, 0.1337, 0.8452], ["Cl", "4a", 0, 0.3459, 0.611], ["Cl", "4a", 0, 0.49, 0.8859], ["Cl", "8b", 0.2018, 0.3955, 0.1014]], "relaxed_in": "r²SCAN+rVV10", "starting_structure": "a measured one from the Crystallography Open Database"}, "ground_state": {"method": "r²SCAN+rVV10", "program": "dft", "energy_above_hull_meV_per_atom": 172, "band_gap_eV": 3.84, "magnetic_order": "none"}, "notes_on_the_results": {"notes": ["Spin–orbit coupling doesn't change the gap in r²SCAN on this structure, and so is taken not to change HSE06's."]}, "run_times": {"this_property": ["HSE06 single point with band energies (56 atoms, 16 k-points, bands at 3 k-points): 33 s on 32 vCPUs (AMD EPYC).", "r²SCAN single point (56 atoms, 16 k-points): 29 s on 4 vCPUs (AMD EPYC).", "r²SCAN single point (56 atoms, 75 k-points): 17 s on 16 vCPUs (AMD EPYC).", "r²SCAN single point with band energies, 2 runs (56 atoms, 16 k-points): 13 s (bands at 8 k-points) and 27 s (bands at 41 k-points) on 16 vCPUs (AMD EPYC).", "r²SCAN+SOC single point with band energies (56 atoms, 16 k-points, with a search for the band edges over many further k-points): 2.0 min on 16 vCPUs (AMD EPYC).", "Together these used 66 vCPU-minutes.", "Of these, the runs added for a study of the band edges with spin–orbit coupling (methods run: r²SCAN, r²SCAN+SOC) used 49 vCPU-minutes.", "A calculation may also rest on runs that weren't added for it."]}}